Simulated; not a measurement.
{"formula": "La3PtSe2", "space_group": "Immm", "property": "plasma frequency and Fermi velocity", "method": {"name": "r²SCAN+rVV10", "program": "The DFT code and BoltzTraP2 26.3.1", "known_error": "In our tests on 28 metals, its plasma frequencies missed the measured ones by 13% in the median and were mostly too high, most of all in the magnets Fe and FeSn, at 1.7 and 2.6 times the measured."}, "notes": ["BoltzTraP2 interpolated the bands from 4063 irreducible k-points. The sums over the Fermi surface are at 300 K, without spin–orbit coupling. The plasma frequency is Drude's, unscreened. All electrons are taken to have one mean free path λ, which isn't calculated. Correlations that make electrons heavier are left out."], "structure": {"cell": {"a": 4.164, "b": 6.237, "c": 13.118}, "sites": [["La", "2a", 0, 0, 0], ["La", "4i", 0, 0, 0.3469], ["Pt", "2d", 0.5, 0, 0.5], ["Se", "4j", 0.5, 0, 0.1712]], "relaxed_in": "r²SCAN+rVV10", "starting_structure": "a calculated one from the Alexandria database"}, "values": {"plasma_frequency_eV": 2.74, "rms_fermi_velocity_1e5_m_per_s": 3.11, "resistivity_times_mean_free_path_1e-16_ohm_m2": 22.1, "lowest_plasma_frequency_eV": 2.26, "highest_plasma_frequency_eV": 3.49, "resistivity_times_mean_free_path_along_best_axis_1e-16_ohm_m2": 14.9, "resistivity_times_mean_free_path_along_worst_axis_1e-16_ohm_m2": 29.5}, "ground_state": {"method": "r²SCAN+rVV10", "program": "dft", "energy_above_hull_meV_per_atom": 45, "magnetic_order": "none"}, "notes_on_the_results": {"notes": ["The plasma frequency is 3.49 eV along a, 2.28 along c and 2.26 along b, with a root mean square of 2.74. On their own k-mesh, these sums have 0.84 states per eV and atom at the Fermi level.", "The resistivity times λ is 14.9 × 10⁻¹⁶ Ω m² along a, 28.8 along c and 29.5 along b, with a harmonic mean of 22.1."]}, "run_times": {"this_property": ["r²SCAN+rVV10 single point with band energies, 10 runs (6 atoms, 320 k-points): from 9 s (bands at 93 k-points) to 42 s (bands at 2,032 k-points) on 16 vCPUs (AMD EPYC), summing to 3.5 min.", "BoltzTraP2, band interpolation and Boltzmann transport, 4 runs (6 atoms, 3 bands): from 3 s (93 irreducible k-points) to 14 s (1,455 irreducible k-points) on 4 vCPUs (AMD EPYC), summing to 25 s.", "BoltzTraP2, band interpolation and Boltzmann transport (6 atoms, 3 bands, 4,063 irreducible k-points): 60 s on 32 vCPUs (AMD EPYC).", "Together these used 89 vCPU-minutes."]}}